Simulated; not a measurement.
{"formula": "Ca3Pd2Ag3", "space_group": "P-62m", "property": "optical response and colour of a metal", "method": {"name": "r²SCAN", "program": "dft", "known_error": "In our tests on 21 metals, its reflectance near 633 nm missed the measured one by 4 percentage points in the median, but by 19 to 28 in copper, TiN and AuAl₂, and in an earlier test by 38 in VN."}, "notes": ["The spectrum is that of independent particles, without local fields or spin–orbit coupling. The free electrons' damping isn't calculated, but taken as 0.1 eV. The transitions between bands are smeared by 0.1 eV, and their lifetimes, which would smooth peaks and dips, are left out.", "A reflectance is a flat surface's at normal incidence, and the colour is that of its mirror reflection in daylight. They and ε are means over polarisations. The film is free-standing and has that mean ε, and the sunlight is AM1.5G. The sphere is far smaller than the wavelength, and a value for a range is a mean over photon energy.", "r²SCAN puts the filled d bands of Ag too high, so any transitions from them begin too low, in a true metal by some tenths of an eV.", "The lowest plasmon is taken as the first energy at which ε₁ rises through zero with an ε₂ under 2, or under 5 if that zero is sharp. The strongest peak of energy loss can lie far higher."], "values": {"unscreened_plasma_energy_of_free_electrons_eV": 5.13, "least_unscreened_plasma_energy_over_polarisations_eV": 4.47, "polarisation_of_plasmon_and_onset": "across c", "lowest_plasmon_eV": 7.99, "interband_onset_eV": null, "reflectance_percent": {"450 nm": 47, "550 nm": 62, "633 nm": 63, "650 nm": 62}, "permittivity_at_633_nm": {"ε1": -3.9, "ε2": 11}, "interband_ε2": {"0.5 eV": 36, "0.75 eV": 22, "1 eV": 17, "1.25 eV": 14, "1.5 eV": 13, "2 eV": 12, "3 eV": 5.7, "5 eV": 3.7}, "plasmonic_quality_−ε1/ε2_at_633_nm": 0.34, "colour_CIELAB": {"L*": 82, "a*": -3, "b*": 13, "C*": 13}, "sunlight_absorbed_by_an_opaque_piece_percent": 37, "daylight_through_a_10_nm_film_percent": 39, "width_of_hyperbolic_range_eV": 0.0, "absorption_of_a_small_sphere_in_water_um2_per_um3": {"400 to 700 nm": 33, "700 to 1350 nm": 7.2}, "mean_interband_ε2_from_800_to_2500_nm": 19}, "structure": {"cell": {"a": 7.159, "c": 4.018}, "sites": [["Ca", "3f", 0.3946, 0, 0], ["Pd", "2d", "1/3", "2/3", 0.5], ["Ag", "3g", 0.7672, 0, 0.5]], "relaxed_in": "r²SCAN", "starting_structure": "a calculated one from the Alexandria database"}, "ground_state": {"method": "r²SCAN", "program": "dft", "energy_above_hull_meV_per_atom": 26, "magnetic_order": "none"}, "notes_on_the_results": {"notes": ["The free electrons' plasma energy is 5.13 eV (5.4 across c and 4.5 along c). The plasmon is given for light polarised across c, where the crystal conducts best. With the transitions between bands, the lowest plasmon lies at 7.99 eV, where that polarisation's ε₁ rises through zero and ε₂, with the free electrons' part, is 1.6. By axis, the lowest plasmons are: 7.99 eV across c and none under 8 eV (a zero at 1.25 eV is too damped) along c.", "For light polarised across c, the ε₂ of the transitions between bands is already over 1 at 0.3 eV, the lowest energy that is looked at, so no onset is given. A clear window, in which it stays under 1 just above the plasmon, is looked for only where the plasmon lies under 5 eV.", "At 633 nm, by axis, ε is −11 + 8.5i across c and 9.4 + 17i along c. Depending on the polarisation, it reflects 71% across c and 46% along c, a contrast of 25 points.", "The absorption of a small sphere of it in water has no strong, clear peak between 0.5 and 5 eV, but rises to 86 μm² per μm³ by 5 eV. The sphere's plasmon needs ε₁ near −3.5 and a small ε₂.", "From 2.86 eV to 4.49 eV, ε₁ is negative for one polarisation and positive for another, and that is the widest of several such stretches. But to count as hyperbolic it has to be larger in size than ε₂ in both, and no such range is 0.05 eV wide. Within that stretch it comes nearest at 3.20 eV, where ε is −2.5 + 5.3i across c and 1.4 + 6.4i along c."]}, "run_times": {"this_property": ["r²SCAN single point with independent-particle optics (8 atoms, 396 k-points, 140 bands, k·p interpolation between the k-points): 97 s on 4 vCPUs (AMD EPYC)."]}}